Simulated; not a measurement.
{"formula": "ScNi2IrB", "space_group": "P4/mmm", "property": "relaxed structure and formation energy", "method": {"name": "r²SCAN", "program": "dft", "known_error": "On magnetic metals in our tests, it missed measured formation enthalpies by 0.08 eV per atom and volumes by 2% on average. Its competing phases and elements may have used any of our builds. Put on one zero, their energies agreed within 0.13 meV per atom in nine of ten, but about one magnetic run in fifty ended in another state."}, "notes": ["A learned potential took the relaxation's first steps, and DFT finished it. No distortion of lower symmetry was looked for, except any that an order of spins or orbitals brings, so the crystal may be unstable against one.", "The values with spin–orbit coupling rest on a further run, with no atom moved and the spins started along c. All the others leave it out.", "The hull is built from a list of measured and predicted phases of these elements, in the same method. Most of those were relaxed by a learned potential and then loosely by DFT, which in a few left the potential's cell as it was.", "In our tests the cohesive energies of 22 transition metals missed by 0.4 eV per atom on average, and a compound carries its elements' errors in proportion.", "The states at the Fermi level are averaged over about 0.1 eV.", "Our list of phases has no other structure of this formula, so none was compared."], "caution": "Some of these results are doubtful; see the notes after them.", "structure": {"cell": {"a": 3.929, "c": 4.06}, "sites": [["Sc", "1a", 0, 0, 0], ["Ni", "2e", 0, 0.5, 0.5], ["Ir", "1c", 0.5, 0.5, 0], ["B", "1d", 0.5, 0.5, 0.5]], "relaxed_in": "r²SCAN", "before_relaxation": {"source": "a calculated one from the Alexandria database", "space_group": "P4/mmm", "cell": {"a": 3.954, "c": 4.103}, "sites": [["Sc", "1a", 0, 0, 0], ["Ni", "2e", 0, 0.5, 0.5], ["Ir", "1c", 0.5, 0.5, 0], ["B", "1d", 0.5, 0.5, 0.5]]}}, "values": {"formation_energy_eV_per_atom": -0.563, "energy_above_hull_meV_per_atom": 99, "cohesive_energy_eV_per_atom": 5.89, "band_gap_eV": 0.0, "states_at_fermi_level_per_eV_per_atom": 0.41, "unenhanced_sommerfeld_coefficient_mJ_per_K2_per_mol_of_atoms": 0.96, "density_g_per_cm3": 9.68, "volume_Å3_per_atom": 12.54, "magnetic_order": "antiferromagnetic", "kind_of_order_is_decided_in_this_method": true, "net_moment_μB_per_formula_unit": 0.0, "formation_energy_with_spin_orbit_eV_per_atom": -0.554, "band_gap_with_spin_orbit_eV": 0.0, "states_at_fermi_level_with_spin_orbit_per_eV_per_atom": 0.35, "dimensions_of_bonding": 3, "is_polar": false, "nearest_neighbours_Å": {"Ni–B": 1.96, "Ir–B": 2.03, "Sc–Ir": 2.78}, "neighbours": {"Sc": "4 Ir at 2.78 Å and 8 Ni at 2.82 Å [cuboctahedron]", "Ni": "2 B at 1.96 Å (180° apart), 4 Ni at 2.78 Å, 4 Sc at 2.82 Å and 4 Ir at 2.82 Å", "Ir": "2 B at 2.03 Å (180° apart), 4 Sc at 2.78 Å and 8 Ni at 2.82 Å", "B": "4 Ni at 1.96 Å and 2 Ir at 2.03 Å [BNi₄Ir₂ octahedron]"}, "shortest_distances_of_other_pairs_Å": {"Sc–Sc": 3.93, "Ir–Ir": 3.93}, "lowest_mixture_of_other_formulas": [{"formula": "Sc3Ni20B6", "space_group": "Fm-3m", "share_of_atoms": 0.58, "formation_energy_eV_per_atom": -0.429, "structure_is_from": "the Materials Project"}, {"formula": "Sc3Ir5B2", "space_group": "P4/mbm", "share_of_atoms": 0.3, "formation_energy_eV_per_atom": -0.961, "structure_is_from": "the Materials Project"}, {"formula": "ScIr", "space_group": "Pm-3m", "share_of_atoms": 0.08, "formation_energy_eV_per_atom": -1.122, "structure_is_from": "the Materials Project"}, {"formula": "ScIrB2", "space_group": "Pnma", "share_of_atoms": 0.04, "formation_energy_eV_per_atom": -0.879, "structure_is_from": "our own calculations"}], "energy_above_that_mixture_meV_per_atom": 99}, "notes_on_the_results": {"notes": ["The formation energy is relative to hcp Sc (ferromagnetic in r²SCAN, unlike the real metal; the moments lower that metal by about 40 meV per Sc atom), ferromagnetic fcc Ni, fcc Ir and α-rhombohedral B.", "Only some starts reach its moments, and DFT often gives such a metal moments that the real one lacks, so this one's may not be real."]}, "run_times": {"relaxation_and_ground_state": ["The learned potential PET-OMat, first guess at the structure, which DFT may not use (5 atoms): 13 s on 4 vCPUs (Intel Xeon).", "r²SCAN single point, 16 runs: from 5 s (5 atoms, 588 k-points, light settings) to 42 s (5 atoms, 1,372 k-points, spin-polarised) on 4 vCPUs, summing to 4.4 min.", "r²SCAN relaxation, 3 runs (5 atoms): from 18 s (1,372 k-points, 4 steps) to 27 s (588 k-points, spin-polarised, 5 steps) on 4 vCPUs (Intel Xeon), summing to 71 s.", "r²SCAN relaxation (5 atoms, 1,372 k-points, spin-polarised, 5 steps): 14 s on 16 vCPUs (AMD EPYC).", "r²SCAN single point with band energies (5 atoms, 1,372 k-points, bands at 530 k-points, spin-polarised): 13 s on 16 vCPUs (AMD EPYC).", "r²SCAN single point with density of states (5 atoms, 384 k-points, 3,072-point k-mesh for the density of states, spin-polarised): 12 s on 16 vCPUs (AMD EPYC).", "r²SCAN+SOC single point with density of states (5 atoms, 384 k-points, 3,072-point k-mesh for the density of states): 18 s on 16 vCPUs (AMD EPYC).", "Together these used 38 vCPU-minutes."]}}